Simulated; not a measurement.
{"what": "The passage of one Mn atom through monolayer 1H-WS₂ with one W vacancy.", "series": ["Metals through monolayer 1H-WS₂ with one W vacancy (the metal changes)", "Mn through openings in monolayer 1H-WS₂ (the opening changes)", "Mn through sheets with one metal vacancy (the sheet changes)"], "method": "Plane-wave PAW DFT in our DFT code, with a smooth cutoff about 480 eV, Gaussian smearing of 0.01 eV, a dipole correction and a search for lower electronic states at each minimum and top. Structures, and every value that names no other method, are from r²SCAN+rVV10 on Γ alone, at its own lattice constant. The values of HSE06+rVV10, rev-vdW-DF2, RPBE are single points at those structures, and not their own minima or saddles. HSE06's rVV10 has our DFT code's own fitted damping. RPBE has no dispersion. Each value under energies includes the change that r²SCAN+rVV10 gave on a Γ-centred 3×3 k-mesh. The periodic cell is neutral, with one guest, and the sheet free-standing, with no substrate, metal film or field. Energies are static, with no zero-point or thermal terms, and with collinear spin and no spin–orbit coupling.", "search": "The learned potential PET-MAD-S 1.6 proposed the structures: it dropped the atom on up to ten spots of each face (or of one, where they're alike) and put it at 16 random places in the sheet, all within 2.4 Å of the defect's middle. The minima and tops given here were then relaxed in r²SCAN+rVV10, with every atom free and the cell fixed, the tops by a climbing elastic band. The atom was also dropped into the widest channel in r²SCAN+rVV10 itself. The path is the lowest over all those hops, which may be joined through copies by symmetry. Hops that looked far lower than the highest weren't climbed. No path was tried on which the atom stays behind in place of one of the sheet's, so a lower route may exist. The landings and the path were chosen on the coarser k-mesh. In choosing the deepest minimum, one more within 0.15 eV of the lowest was also compared on the finer one.", "lab_check": "The barriers are unchecked, as we found no measured one for a metal's passage through a known opening. Against related measurements, mostly on supported sheets or bulk crystals, r²SCAN+rVV10 missed two of our marks. Taking a top under the free atom's energy plus 0.3 eV as passable, it gave 4 of 5 reported outcomes (3 of them inferred with DFT's help), but not the only one that was blocked, Au at bilayer silica. For K on graphene it gave a binding 46% (0.46 eV) stronger, and a height just over 7% lower, than those on graphite, against marks of 25% and 7%. It met our marks on 6 bond lengths in graphene's holes (1.2% off on average; 4 are EXAFS fits of N-doped carbon powders) and on adatoms' sites and magnetism (5 of 6 right, but not Co's site).", "known_errors": "The search can miss a lower path or minimum. A second one, with other random starts and twice the effort, moved 5 of 58 random cases' barriers by over 0.1 eV: one down by 0.4 eV (53%), and four up by 8 to 14%. Another learned potential led DFT to a barrier over 0.1 eV lower in 2 of 27 (by 4 to 5%), and to such a deeper minimum in 1 of 28 (by 7% of its binding). Cells about twice as large moved 10 barriers by 0.05 eV on average (1.5% of their mean, but 45% of the smallest), and their binding energies by up to 7%, though the cases that depend most on the k-mesh weren't among them. In 4 cases VASP, on the same structures, differed by up to 0.02 eV in the barrier (at most 8%) and up to 0.13 eV in the binding energy (29% of that one).", "definitions": "A minimum counts if the guest has pulled none of the sheet's atoms from its place and lies within 3.2 Å of the defect's axis, or else only where no other was found. A landing is the lowest such one that an atom dropped from that side relaxed into, which can lie within the sheet, or at which the proposed paths stopped at over 2.1 Å from the middle on that side, if the way from there has the same top. A barrier is the path's top over that landing, so it leaves out the energy to get away again afterwards. The binding energy is the free atom's and the empty sheet's, less that of the deepest minimum that counts, which needn't lie on the path. A height is over the sheet's middle plane, as that lies about the atom. The solid metal is Mn started in its antiferromagnetic γ form, which in r²SCAN+rVV10 slides to bcc.", "empty_sheet": {"cell": "W26S54", "unstrained_lattice_constant_A": 3.17, "faces_are_alike": true, "widest_straight_channel_radius_to_the_nuclei_A": 1.91, "cell_moment_muB": {"r²SCAN+rVV10": 0.0, "HSE06+rVV10": 0.0, "rev-vdW-DF2": 0.0, "RPBE": 0.0}, "highest_filled_and_lowest_empty_level_from_the_upper_vacuum_eV": {"r²SCAN+rVV10": [-5.85, -5.22], "HSE06+rVV10": [-6.18, -5.13]}, "about": "This is the lowest form that was found from starts near the plain cut. One whose atoms have hopped to other sites could be lower.", "largest_move_as_the_opening_relaxed_A": 0.09}, "free_atom_moment_muB": {"r²SCAN+rVV10": 5.0, "HSE06+rVV10": 5.0, "rev-vdW-DF2": 5.0, "RPBE": 5.0}, "outcome": "From above the atom relaxes as far as it does from below, so no barrier was found on the way in. What holds it back is the depth of its minimum. In r²SCAN+rVV10 the opening holds the atom 7.6 eV more tightly than the perfect sheet does, so getting away costs more than passing.", "energies": {"barrier_from_above_eV": {"r²SCAN+rVV10": 0.0}, "binding_energy_eV": {"r²SCAN+rVV10": 8.21, "HSE06+rVV10": 7.44, "rev-vdW-DF2": 8.78, "RPBE": 7.85}, "deepest_minimum_over_the_solid_metal_eV": {"r²SCAN+rVV10": -4.76}, "deepest_minimum_over_an_adatom_on_the_perfect_sheet_eV": {"r²SCAN+rVV10": -7.58, "HSE06+rVV10": -7.11, "rev-vdW-DF2": -8.34, "RPBE": -7.9}}, "agreement": {"binding_energy": "The 4 functionals span 1.34 eV (16% of r²SCAN+rVV10's value), and agree on the sign."}, "landing_from_above": {"height_A": 0.0, "nearest_neighbours_A": {"S": [2.29, 2.3, 2.32, 2.33, 2.33, 2.33], "W": [3.09, 3.09, 3.15, 3.15]}, "guest_hirshfeld_moment_muB": 1.68, "guest_bader_charge_e": 1.05, "largest_move_of_a_sheet_atom_A": 0.21, "cell_moment_muB": {"r²SCAN+rVV10": 1.0, "HSE06+rVV10": 1.0, "rev-vdW-DF2": 1.0, "RPBE": 1.0}, "highest_filled_and_lowest_empty_level_from_the_upper_vacuum_eV": {"r²SCAN+rVV10": [-5.2, -4.78], "HSE06+rVV10": [-5.53, -4.69]}}, "structures": {"about": "Cartesian positions in Å, from r²SCAN+rVV10, of the guest and of 24 of the sheet's atoms about its way.", "cell": [[14.265, 8.236, 0.0], [-14.265, 8.236, 0.0], [0.0, 0.0, 17.0]], "empty": ["W 3.18 -0.07 0.00", "S 4.80 -0.94 1.56", "S 4.80 -0.94 -1.56", "S -3.12 1.80 1.54", "S -3.12 1.80 -1.54", "S 1.66 -0.96 1.56", "S 1.66 -0.96 -1.56", "W -1.53 2.79 0.00", "S 0.00 1.92 1.56", "S 0.00 1.91 -1.56", "W 1.53 2.79 0.00", "S 3.12 1.80 1.54", "S 3.12 1.80 -1.54", "S 1.59 4.62 -1.56", "W -1.65 -2.72 0.00", "S 0.00 -3.61 1.54", "S 0.00 -3.61 -1.54", "W 1.65 -2.72 0.00", "S 3.21 -3.69 1.56", "S 3.21 -3.69 -1.56", "S -3.21 -3.69 1.56", "W -3.18 -0.07 0.00", "S -1.66 -0.96 1.56", "S -1.66 -0.96 -1.56"], "landing_from_above": ["Mn 0.10 -0.06 0.00", "W 3.19 -0.02 0.00", "S 4.77 -0.92 1.57", "S 4.77 -0.92 -1.57", "S -3.20 1.85 1.58", "S -3.20 1.85 -1.58", "S 1.59 -0.92 1.53", "S 1.59 -0.92 -1.53", "W -1.64 2.75 0.00", "S -0.02 1.72 1.49", "S -0.02 1.72 -1.49", "W 1.57 2.74 0.00", "S 3.16 1.82 1.56", "S 3.16 1.82 -1.56", "S 1.57 4.56 -1.57", "W -1.59 -2.72 0.00", "S 0.00 -3.64 1.56", "S 0.00 -3.64 -1.56", "W 1.62 -2.75 0.00", "S 3.19 -3.67 1.57", "S 3.19 -3.67 -1.57", "S -3.16 -3.64 1.57", "W -3.20 0.05 0.00", "S -1.50 -0.84 1.49", "S -1.50 -0.84 -1.49"]}, "run_times": ["relaxation with r²SCAN+rVV10 in our DFT code (3 atoms): 5 s on 8 vCPUs (AMD EPYC).", "starting structures, relaxed by the learned potential PET-MAD-S 1.6 (80 atoms): 46 s on 4 vCPUs (AMD EPYC).", "r²SCAN+rVV10 relaxations in our DFT code, with searches for lower electronic states, 25 runs (80 to 81 atoms): 65 to 814 s each on 16 vCPUs (AMD EPYC).", "a search for resting places and paths, by the learned potential PET-MAD-S 1.6 (81 atoms): 248 s on 8 vCPUs (AMD EPYC).", "single points in our DFT code, with searches for lower electronic states, by r²SCAN+rVV10, rev-vdW-DF2, RPBE, 4 runs (1 to 81 atoms): 38 to 708 s each on 16 vCPUs (AMD EPYC, AMD EPYC 9755).", "HSE06+rVV10 single point in our DFT code, started from r²SCAN+rVV10's, with searches for lower electronic states, 3 runs (1 to 81 atoms): 14 to 34 s each on one H200.", "r²SCAN+rVV10 relaxation of the solid metal in our DFT code (2 atoms): 13 s on 8 vCPUs (AMD EPYC)."]}